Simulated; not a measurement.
{"formula": "Hg2SICl", "space_group": "C2/m", "property": "spin–orbit splittings at the band edges", "method": {"name": "r²SCAN with spin–orbit coupling", "program": "dft", "known_error": "In our tests on 11 semiconductors with no atom heavier than tellurium, r²SCAN's split-off energies were typically 5% under the measured ones (in Carrier and Wei, arXiv:cond-mat/0403409), while its gaps are usually too narrow, and its spin splittings have had only one test against measurement (Sakano et al., arXiv:1205.3005)."}, "notes": ["The bands, and so the gap, were made self-consistent with spin–orbit coupling, with no atom moved.", "The crystal has an inversion, which with time reversal keeps every level twofold, so no band's spins are split.", "Coordinates of k are in the reciprocal axes of the conventional cell.", "The remaining notes are on the crystal's structure and ground state.", "The gap in r²SCAN+rVV10 is typically 20 to 30% too narrow, by our tests."], "structure": {"cell": {"a": 13.612, "b": 4.266, "c": 10.949, "beta": 110.37}, "sites": [["Hg", "4i", 0.0645, 0, 0.3526], ["Hg", "4i", 0.3494, 0, 0.1464], ["S", "4i", 0.4663, 0, 0.7757], ["I", "4i", 0.1755, 0, 0.6182], ["Cl", "4i", 0.1637, 0, 0.0596]], "relaxed_in": "r²SCAN+rVV10", "starting_structure": "a calculated one from the Alexandria database"}, "values": {"r²SCAN_gap_without_the_coupling_eV": 1.49, "r²SCAN_gap_with_the_coupling_eV": 1.42, "valence_top_at": "zone-boundary point k = (0, 0, 0.5)", "conduction_bottom_at": "Γ", "valence_spin_splitting_meV": 0, "valence_spin_splitting_coefficient_α_eV_Å": 0, "conduction_spin_splitting_meV": 0, "conduction_spin_splitting_coefficient_α_eV_Å": 0}, "ground_state": {"method": "r²SCAN+rVV10", "program": "dft", "energy_above_hull_meV_per_atom": 64, "magnetic_order": "none"}, "notes_on_the_results": {"notes": ["Without the coupling, neither edge is a threefold level that lies clear of the other bands, so no split-off energy is given."]}, "run_times": {"this_property": ["r²SCAN single point, 2 runs (10 atoms): 13 s (36 k-points) and 28 s (144 k-points) on 4 vCPUs (Intel Xeon).", "r²SCAN single point with band energies (10 atoms, 36 k-points, bands at 87 k-points): 12 s on 16 vCPUs (Intel Xeon).", "r²SCAN single point with band energies (10 atoms, 36 k-points, bands at 21 k-points): 17 s on 4 vCPUs (Intel Xeon).", "r²SCAN+SOC single point with band energies (10 atoms, 36 k-points, with a search for the band edges over many further k-points): 18 s on 16 vCPUs (Intel Xeon).", "Together these used 12 vCPU-minutes."]}}